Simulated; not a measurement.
{"formula": "Ca2Ge7O16", "space_group": "P-4b2", "property": "a calculation that gave no result", "of": {"calculation": "a search for hops corrected by DFT", "settings": {"ion": "Ca", "by": "interstitial", "directions": 1}}, "method": {"name": "a search for hops corrected by DFT, for the crystal as relaxed in r²SCAN", "program": "UPET 0.3.1, and the DFT code"}, "notes": ["The remaining notes are on the crystal's structure and ground state.", "The gap in r²SCAN is typically 20 to 30% too narrow, by our tests."], "structure": {"cell": {"a": 11.372, "c": 4.651}, "sites": [["Ca", "4g", 0.1648, 0.6648, 0], ["Ge", "2d", 0, 0.5, 0.5], ["Ge", "4g", 0.3664, 0.8664, 0], ["Ge", "8i", 0.0666, 0.1875, 0.4904], ["O", "8i", 0.001, 0.3833, 0.2519], ["O", "8i", 0.0279, 0.2806, 0.7759], ["O", "8i", 0.0678, 0.8598, 0.3387], ["O", "8i", 0.1698, 0.2343, 0.2311]], "relaxed_in": "r²SCAN", "starting_structure": "a measured one from the Crystallography Open Database"}, "ground_state": {"method": "r²SCAN", "program": "dft", "energy_above_hull_meV_per_atom": 2, "magnetic_order": "none"}, "notes_on_the_results": {"notes": ["No barrier is given for interstitial Ca, since one candidate hop's saddle wasn't reached or wasn't sought, and the learned potential's rough energy halfway along it leaves open that this hop gives a lower path. The search ran in the learned potential PET-MAD, in a supercell of 100 atoms that repeats every 9.3 Å, with the crystal's lattice held. The interstitial is made by adding Ca²⁺, against a uniform background charge. As the potential relaxes it in this supercell, without DFT, the interstitial can rest in several forms. Form A is at (0.00, 0.00, 0.00), with 4 O at 2.31 Å, 5 more O at 3.23 to 3.29 Å and 8 Ge at 3.30 to 3.44 Å. Form B, which is 2.94 eV higher, is a pair of Ca atoms 3.36 Å apart that share one Ca site. Form C, which is 7.04 eV higher, is at (0.18, 0.32, 0.50), with 6 O at 2.09 to 2.27 Å and 5 Ge at 2.65 to 2.93 Å. In r²SCAN, form A is the lowest, and form B is 2.90 eV higher. Energies are counted from the interstitial's lowest form, and the potential's values, in the same supercell, are in brackets. Those values, all of the potential's other figures below and the lengths of the hops come from structures that the potential relaxed and DFT didn't. The interstitial's hop calculated in r²SCAN is one from form B to form B, in which 3 atoms move together, by 1.68, 1.68 and 1.30 Å, with its saddle at 2.91 eV (2.96). The potential's own energies, on structures that it relaxed and DFT didn't, give 2.96 eV in this supercell. Taken as they stand, DFT's give a path along c at 2.91 eV. That figure fails a check, so it may be far off, and doesn't count as a value. The potential's own figures are also in doubt, since the interstitial's forms shift against each other by 0.58 eV between supercells of 100 and 200 atoms. Within one search, any second potential only recalculates the energies, with no atom moved, and its figures aren't given here."]}, "run_times": {"this_calculation": ["The learned potential PET-MAD, relaxations and nudged elastic bands for an interstitial's hops, then single points of the smaller cell in PET-OMat (101 atoms, at least 5 paths, minima and saddles relaxed again with 201 atoms): 43 min on 16 vCPUs (Intel Xeon).", "The learned potential PET-MAD, finite-difference Hessian to precondition DFT's steps, 3 runs (101 atoms): 2.7 min each on 4 vCPUs (AMD EPYC), summing to 8.1 min.", "r²SCAN single point, 6 runs (101 atoms, 1 k-point, charged cell): 31 to 45 s each on 4 vCPUs (AMD EPYC), summing to 3.5 min.", "Together these used 12 vCPU-hours."]}}